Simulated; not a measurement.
{"formula": "Cs2RbCmF6", "space_group": "Fm-3m", "property": "band gap", "method": {"name": "HSE06, without phonons or spin–orbit coupling, but for the values that name the coupling", "program": "dft", "known_error": "We have no test on such magnets, and in our tests on four magnetic dioxides of actinides HSE06 missed the measured gap by 0.3 eV on average."}, "notes": ["That is with the moments along c, and is only an estimate, since a magnet's band edges may be other states in the two methods.", "The remaining notes are on the crystal's structure and ground state.", "Nearly all the compounds of Cm from which the hull is built are copies of like elements' compounds, so a missing competing phase is likelier than usual.", "r²SCAN can choose the wrong magnetic order, or give one to a crystal that really has none."], "caution": "The crystal's structure or ground state is in some doubt; see the notes after the results.", "structure": {"cell": {"a": 9.838}, "sites": [["Cs", "8c", 0.25, 0.25, 0.25], ["Rb", "4a", 0, 0, 0], ["Cm", "4b", 0.5, 0.5, 0.5], ["F", "24e", 0.2701, 0, 0]], "relaxed_in": "r²SCAN", "starting_structure": "a guess, made by putting other elements into another crystal's structure, with its cell estimated from like compounds, by learned potentials and a fit to DFT's volumes"}, "values": {"band_gap_eV": 5.52, "gap_type": "direct", "valence_top_at": "Γ", "conduction_bottom_at": "Γ", "least_direct_gap_eV": 5.52, "band_gap_with_spin_orbit_eV": 4.74}, "ground_state": {"method": "r²SCAN", "program": "dft", "energy_above_hull_meV_per_atom": 37, "band_gap_eV": 3.9, "band_gap_with_spin_orbit_eV": 3.12, "magnetic_order": "ferromagnetic", "kind_of_order_is_decided_in_this_method": false}, "notes_on_the_results": {"notes": ["Both edges belong to the majority spin.", "The gap with spin–orbit coupling is HSE06's, less the 0.78 eV that the coupling takes from the gap in r²SCAN on this structure.", "The remaining notes are on the crystal's structure and ground state.", "The magnetic order is undecided, since the lowest states are too close to rank with confidence.", "The gap depends on the order: in r²SCAN and on the same k-points, another state, with opposed spins and no net moment, has a gap that is 0.08 eV wider."]}, "run_times": {"this_property": ["HSE06 single point with band energies (10 atoms, 3×3×3 k-mesh, bands at 3 k-points, spin-polarised): 70 s on 16 vCPUs (Intel Xeon)."]}}